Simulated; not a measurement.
{"formula": "KBi4F13", "space_group": "I-4", "property": "point defect", "of": {"defect": "K on Bi's site"}, "method": {"name": "r²SCAN supercell at one k-point, searched from several starting structures in PBEsol, corrected for its size, and set against HSE06's band edges", "program": "VASP 6.6.1, with our DFT code for the band edges and the permittivity, and pydefect 0.10.1 for the correction", "known_error": "This sort of defect wasn't checked systematically, but donors' levels deeper than 0.1 eV were 0.4 eV from measured ones on average, and anion vacancies' 0.6 eV, and localised holes were up to 0.8 eV too deep; formation energies were 0.5 eV off for Schottky and Frenkel pairs, nearly all in halides, and a like calculation of neutral oxygen vacancies was 0.8 eV off."}, "notes": ["Charges from 0 to −2 were calculated, in a supercell of 72 atoms whose images lie 11.1 Å apart. There, at one mean-value k-point, away from Γ, VASP relaxed ten defect structures with PBEsol, and then, with r²SCAN, the best at each charge that the defect held. A relaxation stops, often at its first step in the second functional, once it is predicted to gain under 4 meV more in the first or 8 meV in the second, and that gain is counted. One that runs out of steps may have up to 50 meV left. The size correction (after Kumagai and Oba) uses a static permittivity of 19 to 31 by axis.", "Only the nearest neighbours are listed, so longer bonds may be left out. In such a compound of Bi, HSE06's gap may be too wide as well as too narrow, and the levels' depths err with it. The edges' error also passes into the formation energies of charged states, and of those with a shallow or localised carrier.", "The remaining notes are on the crystal's structure and ground state.", "Without spin–orbit coupling, the gap in r²SCAN of a compound of Pb, Bi or Po can be far wider than the real one, as it is in PbTe and Bi₂Te₃.", "With spin–orbit coupling a gap in r²SCAN is usually too narrow, so it needn't be nearer the real one than the gap without."], "caution": "Some of these results are doubtful; see the notes after them.", "structure": {"cell": {"a": 9.131, "c": 6.227}, "sites": [["K", "2a", 0, 0, 0], ["Bi", "8g", 0.0552, 0.2998, 0.5072], ["F", "2c", 0, 0.5, 0.25], ["F", "8g", 0.0636, 0.3579, 0.893], ["F", "8g", 0.0879, 0.8561, 0.6723], ["F", "8g", 0.118, 0.7664, 0.2759]], "relaxed_in": "r²SCAN", "starting_structure": "a guess, made by putting other elements into another crystal's structure, and relaxing or resizing it with learned potentials"}, "values": {"host_band_gap_eV": 6.61, "stable_charges": [0, -1, -2], "further_charges_may_be_stable": true, "transition_levels": [{"charges": "0/-1", "above_valence_band_eV": null, "below_conduction_band_eV": null}, {"charges": "-1/-2", "above_valence_band_eV": 1.43, "below_conduction_band_eV": 5.17, "kind": "hole localised at the defect"}], "formation_energy_with_fermi_level_at_valence_band_top_eV": {"0": null, "-1": 2.93, "-2": 4.36}, "formation_energy_with_fermi_level_in_mid_gap_eV": -2.24, "growth_for_these_energies": {"favours_the_defect": "most", "chemical_potentials_from_elements_at_0_K_eV": {"K": -5.4, "Bi": -7.2}, "in_equilibrium_with": ["F₂ gas at 1000 K and 1 bar", "solid K₂BiF₇ (structure by analogy)"]}, "opposite_growth": {"chemical_potentials_from_elements_at_0_K_eV": {"K": -3.09, "Bi": 0.0}, "in_equilibrium_with": ["elemental Bi", "solid BiF₃ from the Materials Project"], "adds_to_formation_energy_eV": 4.9}, "unpaired_electrons": {"-1": 1, "-2": 0}, "capture_of_a_carrier": {"charge_before": -1, "captures": "electron", "zero_phonon_line_eV": 5.17, "relaxation_energy_eV": 2.72, "mean_phonon_energy_meV": 44, "huang_rhys_factor": 62.0, "classical_barrier_to_nonradiative_capture_eV": 0.55, "emission_peak_if_radiative_eV": 2.45, "emission_width_at_300_K_eV": 0.98}}, "ground_state": {"method": "r²SCAN", "program": "our DFT code", "energy_above_hull_meV_per_atom": 0, "magnetic_order": "none"}, "notes_on_the_results": {"notes": ["Aligned by the mean electrostatic potential, HSE06's valence-band top lies 0.66 eV below r²SCAN's, and its conduction-band bottom 0.25 eV above r²SCAN's, whose gap is 5.69 eV with the supercell's settings. These values leave out spin–orbit coupling, which narrows the ground state's gap by 0.80 eV. Unless it is said below, a deep level stays put while those edges move, so its depth changes by that edge's shift.", "The level (0/−1) isn't given: a further hole may well be held like the one before it, but this method can't show how deeply. At the level (−1/−2) the hole is localised on a pair of F that were 2.76 Å apart. Its energy is taken from the orbital that it empties, in the distorted cell with that orbital filled, since r²SCAN would spread it out, and moves with the valence-band top from r²SCAN to HSE06. It isn't known whether the defect can turn positive.", "At a charge of −2, it has 9 F at 2.52 to 2.77 Å, where Bi had 9 F at 2.19 to 2.72 Å, and lies 0.3 Å off the site. At a charge of −1 the defect has the localised hole. It is shared by two F, which close from 2.76 to 2.02 Å and hold 58% and 37% of its orbital.", "At a charge of −1 the defect can capture an electron from the conduction-band bottom, which frees 5.17 eV. The atoms then move, by 6.7 amu^½ Å in mass-weighted distance, and give 2.72 eV to phonons, so the emission peaks at 2.45 eV. Of that relaxation, 0.64 eV is the correction for the cell's size, mostly for the ions' polarisation beyond it. The motion and its forces are only those within the cell. By the forces that set off that motion, the phonons' mean energy is 44 meV, and so the Huang–Rhys factor is 62. That makes the band 0.81 eV wide at half its height in the cold, and 0.98 eV at 300 K. The two states' parabolas cross 0.55 eV up, which is the classical barrier to capture without light. Any error in HSE06's gap passes into these energies. Stiff modes rule the phonons' mean energy, so the Huang–Rhys factor is a lower bound. The electron is taken from its band's edge, though by this method it first traps itself in this crystal, by 1.45 eV, which would lower the zero-phonon line by as much. In our tests in GaN, this method's emission peaks were 0.15 to 0.9 eV too low.", "These further numbers aren't settled. A state at a charge of 0 isn't counted, since this method can't put a further, loosely held hole on the same footing as the trapped first one. If it is counted, then by r²SCAN's own states, at 0, −1 and −2, without the trapped one, (0/−2) lies 1.39 eV above the valence-band top, and the metastable (0/−1) lies 1.73 eV above the valence-band top.", "By this method a hole also traps itself in the perfect crystal, by 1.06 eV, so no more than the rest of its depth binds it to the defect.", "These numbers aren't settled, and are only for information. With the Fermi level at the valence-band top, the formation energy came out at 2.86 eV or less at a charge of 0. A bound isn't a run's energy, but that of the next charge with a weakly bound carrier added.", "F₂ is taken as no richer than at 1000 K and 1 bar, and all else is at 0 K. With the Fermi level less than 4.42 eV below the conduction-band bottom its energy is below zero, so it would form until it had pushed the Fermi level back."]}, "run_times": {"this_property": ["Our DFT code, HSE06 single point with band energies (18 atoms, 3×3×3 k-mesh, bands at 3 k-points): 64 s on 16 vCPUs (Intel Xeon).", "Our DFT code, r²SCAN single point with band energies (18 atoms, 5×5×5 k-mesh, bands at 4 k-points): 26 s on 4 vCPUs (Intel Xeon).", "Our DFT code, r²SCAN DFPT Γ-point phonons, permittivity and Born charges with their ground state (18 atoms, 32 k-points, further k-points of its own for the field's response): 33 s on 16 vCPUs (AMD EPYC).", "pydefect, finite-size charge corrections, 18 runs: 2 to 4 s each on 4 vCPUs, summing to 48 s.", "Its runs, timed or not, include those on the perfect crystal, and any on an element, but not those behind its hull of competing phases."]}}